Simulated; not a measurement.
{"formula": "C7H2F5NO", "space_group": "P2_1/c", "property": "electric field gradients and quadrupole couplings", "method": {"name": "r²SCAN+rVV10", "program": "dft", "known_error": "In our tests on 74 crystals, 83 quadrupole couplings of various elements lay typically 10% from the measured ones, and within 25% four times in five, though small ones can be far off."}, "notes": ["The gradients are for atoms at rest. Vzz is the tensor's principal value of largest size. A coupling is the size of eQVzz/h, for the isotope's tabulated quadrupole moment Q (Stone, IAEA, INDC(NDS)-0833, 2021). A site's number counts its element's sites in the structure's order.", "Our tests had no ²H, and no ¹⁴N in a molecule. Where water or a CH₃, NH₃ or NH₄ group turns, a measured coupling is an average, and can be far smaller.", "The remaining notes are on the crystal's structure and ground state.", "In a crystal of molecules, the gap in r²SCAN+rVV10 was typically 35 to 45% narrower than by G₀W₀ in our tests."], "values": {"sites": {"C1": {"Vzz_1e21_V_per_m2": 3.15, "asymmetry": 0.03}, "C2": {"Vzz_1e21_V_per_m2": 0.69, "asymmetry": 0.13}, "C3": {"Vzz_1e21_V_per_m2": 3.85, "asymmetry": 0.74}, "C4": {"Vzz_1e21_V_per_m2": 3.92, "asymmetry": 0.7}, "C5": {"Vzz_1e21_V_per_m2": 4.29, "asymmetry": 0.38}, "C6": {"Vzz_1e21_V_per_m2": 4.16, "asymmetry": 0.4}, "C7": {"Vzz_1e21_V_per_m2": 3.87, "asymmetry": 0.67}, "H1": {"Vzz_1e21_V_per_m2": 2.92, "asymmetry": 0.18, "isotope": "2H", "quadrupole_coupling_size_MHz": 0.201, "highest_NQR_line_MHz": 0.16}, "H2": {"Vzz_1e21_V_per_m2": 3.19, "asymmetry": 0.18, "isotope": "2H", "quadrupole_coupling_size_MHz": 0.22, "highest_NQR_line_MHz": 0.175}, "O": {"Vzz_1e21_V_per_m2": -13.4, "asymmetry": 0.58, "isotope": "17O", "quadrupole_coupling_size_MHz": 8.31, "highest_NQR_line_MHz": 2.36}, "N": {"Vzz_1e21_V_per_m2": -5.59, "asymmetry": 0.44, "Vzz_axis": "at 89° to the line to its nearest atom, an H", "isotope": "14N", "quadrupole_coupling_size_MHz": 2.76, "highest_NQR_line_MHz": 2.38}, "F1": {"Vzz_1e21_V_per_m2": 28.8, "asymmetry": 0.17}, "F2": {"Vzz_1e21_V_per_m2": 28.8, "asymmetry": 0.16}, "F3": {"Vzz_1e21_V_per_m2": 29.1, "asymmetry": 0.13}, "F4": {"Vzz_1e21_V_per_m2": 29.2, "asymmetry": 0.12}, "F5": {"Vzz_1e21_V_per_m2": 29.0, "asymmetry": 0.17}}}, "structure": {"cell": {"a": 12.431, "b": 6.066, "c": 9.477, "beta": 101.79}, "sites": [["C", "4e", 0.116, 0.2218, 0.47], ["C", "4e", 0.2033, 0.1185, 0.9492], ["C", "4e", 0.2108, 0.5876, 0.5158], ["C", "4e", 0.2855, 0.1725, 0.8747], ["C", "4e", 0.2953, 0.7327, 0.5082], ["C", "4e", 0.3722, 0.0316, 0.8689], ["C", "4e", 0.3765, 0.673, 0.4348], ["H", "4e", 0.0121, -0.0127, 0.3712], ["H", "4e", 0.0885, 0.1263, 0.259], ["O", "4e", 0.0906, 0.2086, 0.5898], ["N", "4e", 0.0717, 0.0976, 0.358], ["F", "4e", 0.1357, 0.6535, 0.5891], ["F", "4e", 0.2861, 0.1327, 0.3094], ["F", "4e", 0.2999, 0.5714, 0.0725], ["F", "4e", 0.4512, 0.0915, 0.8011], ["F", "4e", 0.4586, 0.6903, 0.9293]], "relaxed_in": "r²SCAN+rVV10", "starting_structure": "a measured one from the Crystallography Open Database"}, "ground_state": {"method": "r²SCAN+rVV10", "program": "dft", "energy_above_hull_meV_per_atom": 276, "magnetic_order": "none"}, "notes_on_the_results": {"notes": ["By Löwdin's projections, N's p orbital along the axis of Vzz holds 1.60 electrons, and the two across it 1.31 each on average. These counts move charge from anions to cations, so they compare only between sites with like neighbours, and to about 0.03 electron. In our tests such counts followed large changes of a gradient, but not always those of about 10%.", "The remaining notes are on the crystal's structure and ground state.", "Its volume ends 6% smaller than in the measured structure from which it began. The calculation leaves out thermal and zero-point expansion."]}, "run_times": {"this_property": ["r²SCAN+rVV10 single point with electric field gradients (64 atoms, 60 k-points): 48 s on 16 vCPUs (Intel Xeon).", "r²SCAN+rVV10 single point (64 atoms, 60 k-points): 56 s on 16 vCPUs (Intel Xeon).", "Together these used 28 vCPU-minutes."]}}